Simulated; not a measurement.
{"formula": "MgTe", "space_group": "P6_3mc", "property": "point defect", "of": {"defect": "Li on Mg's site"}, "method": {"name": "r²SCAN+rVV10 supercell at one k-point, searched from several starting structures in PBEsol, corrected for its size, and set against HSE06's band edges", "program": "VASP 6.6.1, with our DFT code for the band edges and the permittivity, and pydefect 0.10.1 for the correction", "known_error": "Twenty-four acceptors' levels were 0.26 eV from measured ones on average, and mostly too deep; formation energies were 0.5 eV off for Schottky and Frenkel pairs, nearly all in halides, and a like calculation of neutral oxygen vacancies was 0.8 eV off."}, "notes": ["Charges from +1 to −1 were calculated, in a supercell of 48 atoms whose images lie 11.8 Å apart. There, at one mean-value k-point, away from Γ, VASP relaxed six defect structures with PBEsol, and then, with r²SCAN+rVV10, the best at each charge that the defect held. A relaxation stops, often at its first step in the second functional, once it is predicted to gain under 4 meV more in the first or 8 meV in the second, and that gain is counted. One that runs out of steps may have up to 50 meV left. The size correction (after Kumagai and Oba) uses a static permittivity of 7.1 to 7.5 by axis.", "The band edges are HSE06's, by our DFT code, 3.4 eV apart. Aligned by the mean electrostatic potential, HSE06's valence-band top lies 0.27 eV below r²SCAN+rVV10's, and its conduction-band bottom 0.03 eV below r²SCAN+rVV10's, whose gap is 3.14 eV with the supercell's settings. These values leave out spin–orbit coupling, which narrows the ground state's gap by 0.26 eV. Unless it is said below, a deep level stays put while those edges move, so its depth changes by that edge's shift.", "Only the nearest neighbours are listed, so longer bonds may be left out.", "The remaining notes are on the crystal's structure and ground state.", "The gap in r²SCAN+rVV10 is typically 20 to 30% too narrow, by our tests.", "With spin–orbit coupling a gap in r²SCAN+rVV10 is usually too narrow, so it needn't be nearer the real one than the gap without."], "caution": "Some of these results are doubtful; see the notes after them.", "structure": {"cell": {"a": 4.559, "c": 7.426}, "sites": [["Mg", "2b", "1/3", "2/3", 0], ["Te", "2b", "1/3", "2/3", 0.3762]], "relaxed_in": "r²SCAN+rVV10", "starting_structure": "a measured one from the Crystallography Open Database"}, "values": {"stable_charges": null, "transition_levels": null, "formation_energy_with_fermi_level_at_valence_band_top_eV": null, "formation_energy_with_fermi_level_in_mid_gap_eV": null}, "ground_state": {"method": "r²SCAN+rVV10", "program": "our DFT code", "energy_above_hull_meV_per_atom": 0, "magnetic_order": "none"}, "notes_on_the_results": {"notes": ["The defect's levels aren't settled, since at a charge of +1 the whole cell rearranged. Started from the same rearrangement, the perfect supercell gains nothing that matters in PBEsol, so the rearrangement is the defect's own, and reaches too far for this cell.", "The study goes on without counting those runs of the defect, so none of the numbers below is settled. That leaves no calculated state at a charge of +1, though one there may be stable. It may lie far lower, so any formation energy below may be far too high, and any charge beyond those that were calculated is a guess. As the Fermi level rises through the gap, the defect's charge goes from 0 to −1. (0/−1) lies 0.77 eV above the valence-band top and 2.61 eV below the conduction-band bottom: its hole traps itself on a single Te (one with 1 Li and 3 Mg neighbours). That comes from the closed shell's own orbital, counted from the band edge, which avoids the self-interaction that spreads such a carrier. This level moves with that edge, so HSE06's shift is no part of its depth.", "At a charge of −1, it has 4 Te at 2.74 Å, where Mg had 4 Te at 2.79 Å. At a charge of 0 the defect has the trapped hole. 67% of its orbital is on one Te. The Te's bond to Li, of 2.74 Å, lengthens by 0.59 Å, and its 3 bonds to Mg, of 2.75 Å, lengthen by 0.09 Å. The Te moves 0.39 Å relative to those neighbours.", "Formation energy, not settled: 0.10 eV with the Fermi level in mid-gap (1.02 eV at the valence-band top and −1.59 eV at the conduction-band bottom), under the conditions of growth that favour the defect most, with chemical potentials, counted from the elements at 0 K, of −1.72 eV for Li and −1.97 eV for Mg, in equilibrium with solid MgTe₂ from the Materials Project and solid Li₂Te from the Materials Project. Where the energy is below zero, the defect would form until it had moved the Fermi level.", "At a charge of 0 the defect can capture an electron from the conduction-band bottom, which frees 2.61 eV. Its luminescence isn't settled, since its levels aren't, so these numbers are only for information. The atoms then move, by 4.7 amu^½ Å in mass-weighted distance, and give 0.51 eV to phonons, so the emission peaks at 2.10 eV. Of that relaxation, 0.08 eV is the correction for the cell's size, mostly for the ions' polarisation beyond it. The motion and its forces are only those within the cell. By the forces that set off that motion, the phonons' mean energy is 25 meV, and so the Huang–Rhys factor is 21. That makes the band 0.26 eV wide at half its height in the cold, and 0.40 eV at 300 K. The two states' parabolas cross 2.2 eV up, which is the classical barrier to capture without light. Any error in HSE06's gap passes into these energies.", "At a charge of +1 at least one starting structure didn't settle, or rearranged the whole cell, and is left out.", "These further numbers aren't settled. A state at a charge of +1 isn't counted, since the whole cell rearranged. If it is counted, then by r²SCAN+rVV10's own states, at +1, 0 and −1, without the trapped one, (+1/−1) lies 0.30 eV above the valence-band top."]}, "run_times": {"this_property": ["Our DFT code, r²SCAN single point, 2 runs (4 atoms): 2 s (75 k-points) and 3 s (320 k-points) on 4 vCPUs (AMD EPYC).", "Our DFT code, r²SCAN single point with band energies, 3 runs (4 atoms): from 2 s (75 k-points, bands at 3 k-points) to 5 s (75 k-points, bands at 60 k-points) on 4 vCPUs (AMD EPYC), summing to 10 s.", "Our DFT code, HSE06 single point with band energies (4 atoms, 48 k-points, bands at 3 k-points): 14 s on 16 vCPUs (Intel Xeon).", "Our DFT code, r²SCAN DFPT Γ-point phonons, permittivity and Born charges with their ground state (4 atoms, 75 k-points, 600-point k-mesh for the field's response in a reduced basis): 68 s on 4 vCPUs (AMD EPYC).", "pydefect, finite-size charge corrections, 13 runs: 2 to 3 s each on 4 vCPUs, summing to 29 s.", "Its runs, timed or not, include those on the perfect crystal, and any on an element, but not those behind its hull of competing phases."]}}